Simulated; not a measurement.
{"formula": "C2H18MgN2O12S2", "space_group": "P-1", "property": "electric field gradients and quadrupole couplings", "method": {"name": "r²SCAN+rVV10", "program": "dft", "known_error": "In our tests on 74 crystals, 83 quadrupole couplings of various elements lay typically 10% from the measured ones, and within 25% four times in five, though small ones can be far off."}, "notes": ["The gradients are for atoms at rest. Vzz is the tensor's principal value of largest size. A coupling is the size of eQVzz/h, for the isotope's tabulated quadrupole moment Q (Stone, IAEA, INDC(NDS)-0833, 2021). A site's number counts its element's sites in the structure's order.", "Our tests had no ²H, and no ¹⁴N in a molecule. Where water or a CH₃, NH₃ or NH₄ group turns, a measured coupling is an average, and can be far smaller.", "The remaining notes are on the crystal's structure and ground state.", "In a crystal of molecules, the gap in r²SCAN+rVV10 was typically 35 to 45% narrower than by G₀W₀ in our tests."], "caution": "Some of these results are doubtful; see the notes after them.", "structure": {"cell": {"a": 6.748, "b": 6.918, "c": 7.157, "alpha": 75.53, "beta": 71.14, "gamma": 79.52}, "sites": [["N", "2i", 0.3133, 0.4935, 0.7592], ["H", "2i", 0.0446, 0.7504, 0.345], ["H", "2i", 0.1723, 0.6252, 0.1824], ["H", "2i", 0.1925, 0.5927, 0.7177], ["H", "2i", 0.2465, 0.9602, 0.6251], ["H", "2i", 0.2497, 0.3762, 0.8732], ["H", "2i", 0.3667, 0.3297, 0.5351], ["H", "2i", 0.403, 0.9492, 0.7447], ["H", "2i", 0.3972, 0.5653, 0.8134], ["H", "2i", 0.4186, 0.6898, 0.3678], ["Mg", "1a", 0, 0, 0], ["C", "2i", 0.4565, 0.4136, 0.5836], ["S", "2i", 0.2078, 0.2177, 0.2521], ["O", "2i", -0.0016, 0.7373, 0.6018], ["O", "2i", 0.0755, 0.7476, 0.2019], ["O", "2i", 0.1708, 0.1747, 0.0724], ["O", "2i", 0.2557, 0.9328, 0.7631], ["O", "2i", 0.3282, 0.3944, 0.1804], ["O", "2i", 0.329, 0.0431, 0.3465]], "relaxed_in": "r²SCAN+rVV10", "starting_structure": "a measured one from the Crystallography Open Database"}, "values": {"sites": {"N": {"Vzz_1e21_V_per_m2": 2.63, "asymmetry": 0.28, "Vzz_axis": "towards a neighbouring C", "isotope": "14N", "quadrupole_coupling_size_MHz": 1.3, "highest_NQR_line_MHz": 1.06}, "H1": {"Vzz_1e21_V_per_m2": 3.36, "asymmetry": 0.15, "isotope": "2H", "quadrupole_coupling_size_MHz": 0.232, "highest_NQR_line_MHz": 0.183}, "H2": {"Vzz_1e21_V_per_m2": 3.37, "asymmetry": 0.13, "isotope": "2H", "quadrupole_coupling_size_MHz": 0.233, "highest_NQR_line_MHz": 0.183}, "H3": {"Vzz_1e21_V_per_m2": 2.53, "asymmetry": 0.06, "isotope": "2H", "quadrupole_coupling_size_MHz": 0.175, "highest_NQR_line_MHz": 0.134}, "H4": {"Vzz_1e21_V_per_m2": 3.56, "asymmetry": 0.11, "isotope": "2H", "quadrupole_coupling_size_MHz": 0.246, "highest_NQR_line_MHz": 0.191}, "H5": {"Vzz_1e21_V_per_m2": 2.48, "asymmetry": 0.05, "isotope": "2H", "quadrupole_coupling_size_MHz": 0.171, "highest_NQR_line_MHz": 0.131}, "H6": {"Vzz_1e21_V_per_m2": 2.68, "asymmetry": 0.07, "isotope": "2H", "quadrupole_coupling_size_MHz": 0.186, "highest_NQR_line_MHz": 0.142}, "H7": {"Vzz_1e21_V_per_m2": 3.26, "asymmetry": 0.13, "isotope": "2H", "quadrupole_coupling_size_MHz": 0.225, "highest_NQR_line_MHz": 0.176}, "H8": {"Vzz_1e21_V_per_m2": 2.88, "asymmetry": 0.04, "isotope": "2H", "quadrupole_coupling_size_MHz": 0.199, "highest_NQR_line_MHz": 0.151}, "H9": {"Vzz_1e21_V_per_m2": 2.61, "asymmetry": 0.08, "isotope": "2H", "quadrupole_coupling_size_MHz": 0.181, "highest_NQR_line_MHz": 0.139}, "Mg": {"Vzz_1e21_V_per_m2": 0.39, "asymmetry": 0.99, "isotope": "25Mg", "quadrupole_coupling_size_MHz": 1.89, "highest_NQR_line_MHz": 0.501}, "C": {"Vzz_1e21_V_per_m2": 3.49, "asymmetry": 0.37}, "S": {"Vzz_1e21_V_per_m2": 1.1, "asymmetry": 0.49, "isotope": "33S", "quadrupole_coupling_size_MHz": 1.84, "highest_NQR_line_MHz": 0.956}, "O1": {"Vzz_1e21_V_per_m2": 13.3, "asymmetry": 0.17, "isotope": "17O", "quadrupole_coupling_size_MHz": 8.25, "highest_NQR_line_MHz": 2.46}, "O2": {"Vzz_1e21_V_per_m2": -13.8, "asymmetry": 0.71, "isotope": "17O", "quadrupole_coupling_size_MHz": 8.57, "highest_NQR_line_MHz": 2.38}, "O3": {"Vzz_1e21_V_per_m2": 13.7, "asymmetry": 0.12, "isotope": "17O", "quadrupole_coupling_size_MHz": 8.49, "highest_NQR_line_MHz": 2.54}, "O4": {"Vzz_1e21_V_per_m2": -13.7, "asymmetry": 0.73, "isotope": "17O", "quadrupole_coupling_size_MHz": 8.5, "highest_NQR_line_MHz": 2.35}, "O5": {"Vzz_1e21_V_per_m2": 13.4, "asymmetry": 0.13, "isotope": "17O", "quadrupole_coupling_size_MHz": 8.27, "highest_NQR_line_MHz": 2.47}, "O6": {"Vzz_1e21_V_per_m2": 13.2, "asymmetry": 0.12, "isotope": "17O", "quadrupole_coupling_size_MHz": 8.14, "highest_NQR_line_MHz": 2.44}}}, "ground_state": {"method": "r²SCAN+rVV10", "program": "dft", "energy_above_hull_meV_per_atom": 41, "magnetic_order": "none"}, "notes_on_the_results": {"notes": ["By Löwdin's projections, N's p orbital along the axis of Vzz holds 1.26 electrons, and the two across it 1.42 each on average. These counts move charge from anions to cations, so they compare only between sites with like neighbours, and to about 0.03 electron. In our tests an imbalance of under 0.2 electron followed the gradient poorly.", "Where the asymmetry is near 1, Vzz's sign and axis say little."]}, "run_times": {"this_property": ["r²SCAN+rVV10 single point with electric field gradients (37 atoms, 150 k-points): 17 s on 16 vCPUs (AMD EPYC).", "r²SCAN+rVV10 single point (37 atoms, 150 k-points): 22 s on 16 vCPUs (AMD EPYC).", "Together these used 10 vCPU-minutes."]}}